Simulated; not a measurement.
{"formula": "Cs5P2I", "space_group": "I4/mcm", "property": "relaxed structure and formation energy", "method": {"name": "r²SCAN+rVV10", "program": "dft", "known_error": "On compounds with a large volume per atom in our tests, it missed measured formation enthalpies by 0.06 eV per atom and volumes by 1.7% on average. Its competing phases and elements may have used any of our builds. Put on one zero, their energies agreed within 0.13 meV per atom in nine of ten, but about one magnetic run in fifty ended in another state."}, "notes": ["A learned potential took the relaxation's first steps, and DFT finished it. No distortion of lower symmetry was looked for, except any that an order of spins or orbitals brings, so the crystal may be unstable against one.", "The values with spin–orbit coupling rest on a further run, with no atom moved. All the others leave it out.", "The hull is built from a list of measured and predicted phases of these elements, in the same method. Most of those were relaxed by a learned potential and then loosely by DFT, which in a few left the potential's cell as it was.", "A label such as Cs1 counts that element's sites, in the structure's order.", "The formation energy is relative to bcc Cs, black P (measured enthalpies usually start from red P or else from white P, which lies higher) and solid I₂.", "Our list of phases has no other structure of this formula, so none was compared."], "caution": "Some of these results are doubtful; see the notes after them.", "values": {"formation_energy_eV_per_atom": -0.777, "energy_above_hull_meV_per_atom": 9, "cohesive_energy_eV_per_atom": 2.33, "band_gap_eV": 0.36, "gap_is_direct": false, "least_direct_gap_eV": 0.63, "density_g_per_cm3": 4.03, "volume_Å3_per_atom": 43.91, "magnetic_order": "none", "formation_energy_with_spin_orbit_eV_per_atom": -0.774, "band_gap_with_spin_orbit_eV": 0.36, "least_direct_gap_with_spin_orbit_eV": 0.61, "dimensions_of_bonding": 3, "is_polar": false, "nearest_neighbours_Å": {"P–P": 2.3, "Cs–P": 3.44, "Cs–I": 3.9}, "neighbours": {"Cs1": "4 P at 3.88 Å, 8 Cs at 4.01 Å and 2 I at 4.15 Å [CsP₄I₂ octahedron]", "Cs2": "3 P (2 at 3.44 and 1 at 3.67 Å) and 2 I at 3.90 Å", "P": "1 P at 2.30 Å and 8 Cs (4 at 3.44, 2 at 3.67 and 2 at 3.88 Å)", "I": "10 Cs (8 at 3.90 and 2 at 4.15 Å)"}, "lowest_mixture_of_other_formulas": [{"formula": "Cs3P2", "space_group": "C2/c", "share_of_atoms": 0.417, "formation_energy_eV_per_atom": -0.523, "structure_is_by_analogy": true}, {"formula": "Cs3P", "space_group": "P6_3cm", "share_of_atoms": 0.333, "formation_energy_eV_per_atom": -0.35, "structure_is_by_analogy": true}, {"formula": "CsI", "space_group": "Pm-3m", "share_of_atoms": 0.25, "formation_energy_eV_per_atom": -1.802, "structure_is_from": "the Materials Project"}], "energy_above_that_mixture_meV_per_atom": 9}, "structure": {"cell": {"a": 9.205, "c": 16.582}, "sites": [["Cs", "4c", 0, 0, 0], ["Cs", "16l", 0.1844, 0.6844, 0.1314], ["P", "8h", 0.4116, 0.9116, 0], ["I", "4a", 0, 0, 0.25]], "relaxed_in": "r²SCAN+rVV10", "before_relaxation": {"source": "a calculated one from the Alexandria database", "space_group": "I4/mcm", "cell": {"a": 9.208, "c": 18.243}, "sites": [["Cs", "4c", 0, 0, 0], ["Cs", "16l", 0.1812, 0.6812, 0.125], ["P", "8h", 0.4111, 0.9111, 0], ["I", "4a", 0, 0, 0.25]]}}, "notes_on_the_results": {"notes": ["With a gap as narrow as this crystal's, r²SCAN+rVV10 can put the wrong valley lowest, as it does in Ge.", "No moments survive from a start with parallel spins.", "The band gap is indirect, from the zone-boundary point k = (0.5, 0.5, 0) to Γ. The least direct gap lies at Γ. Here k is in the reciprocal axes of the conventional cell.", "In r²SCAN+rVV10, a gap as narrow as this crystal's is often half the real one, or less."]}, "run_times": {"relaxation_and_ground_state": ["The learned potential PET-MAD, first guess at the structure, which DFT may not use (16 atoms): 17 s on 4 vCPUs (Intel Xeon).", "r²SCAN+rVV10 single point, 4 runs (16 atoms, 16 k-points): from 7 s (light settings) to 32 s (spin-polarised, light settings) on 4 vCPUs, summing to 64 s.", "r²SCAN+rVV10 relaxation, 2 runs (16 atoms): 68 s (75 k-points, 2 steps) and 1.9 min (32 k-points, 7 steps) on 4 vCPUs (AMD EPYC 7R43).", "r²SCAN+rVV10 single point with band energies, 2 runs (16 atoms, 32 k-points): 26 s (bands at 39 k-points) and 64 s (bands at 15 k-points) on 4 vCPUs.", "r²SCAN+rVV10+SOC single point with band energies (16 atoms, 16 k-points, bands at 9 k-points): 49 s on 4 vCPUs (Intel Xeon 6975P-C).", "Together these used 27 vCPU-minutes."]}}